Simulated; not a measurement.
{"formula": "NaIn2NpBr6", "space_group": "R3", "property": "Bader charges", "method": {"name": "r²SCAN+U (U = 1 eV on Np), with Bader's analysis of the density", "program": "our DFT code", "known_error": "In our tests on over 100 crystals, our DFT code's and VASP's mean charges of an element differed by 0.01 e in the median, and by about 0.3 e at most, in perchlorates, where our DFT code's match a calculation with all the electrons."}, "notes": ["A Bader charge is not an oxidation state: in a salt it's usually smaller, and in an alloy it also counts how the atoms share the space.", "Our own script averages the atoms' charges, and gives any maximum of the density on a bond between two like atoms of a non-metal or metalloid to those atoms.", "The values leave out spin–orbit coupling.", "The remaining notes are on the crystal's structure and ground state.", "The ground state's moments on neptunium are the spins alone, without the orbital moments that spin–orbit coupling brings. The real moments on neptunium, and their order, may be quite different, or they may vanish.", "r²SCAN+U can choose the wrong magnetic order, or give one to a crystal that really has none."], "caution": "The crystal's structure or ground state is in some doubt; see the notes after the results.", "structure": {"cell": {"a": 7.971, "c": 19.827}, "sites": [["Na", "3a", 0, 0, 0], ["In", "3a", 0, 0, 0.2131], ["In", "3a", 0, 0, 0.717], ["Np", "3a", 0, 0, 0.5046], ["Br", "9b", 0.009, 0.5895, 0.7617], ["Br", "9b", 0.026, 0.4163, 0.265]], "relaxed_in": "r²SCAN+U (U = 1 eV on Np)", "starting_structure": "a calculated one from the Alexandria database"}, "values": {"mean_charges_e": {"Na": 0.88, "In": 0.75, "Np": 1.99, "Br": -0.73}, "mean_basin_volumes_Å3": {"Na": 9.9, "In": 35.2, "Np": 22.2, "Br": 42.6}}, "ground_state": {"method": "r²SCAN+U", "program": "our DFT code", "energy_above_hull_meV_per_atom": 37, "magnetic_order": "ferromagnetic", "kind_of_order_is_decided_in_this_method": false}, "notes_on_the_results": {"notes": ["The remaining notes are on the crystal's structure and ground state.", "The magnetic order is undecided, since the lowest states are too close to rank with confidence. The spins lie 8.0 Å or more apart and hardly couple, so they would be paramagnetic at all but the lowest temperatures."]}, "run_times": {"this_property": ["Our DFT code, r²SCAN+U single point with Bader charges (10 atoms, 128 k-points, spin-polarised): 31 s on 16 vCPUs (AMD EPYC)."]}}